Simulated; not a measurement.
{"formula": "Zr6CoP2", "space_group": "P-62m", "property": "orbital make-up of the electronic states", "method": {"name": "r²SCAN, with Löwdin's projections of the states", "program": "our DFT code", "known_error": "In our tests on 61 crystals, our DFT code and VASP agreed within 0.05 eV on a centre and 1 point on a share nine times in ten, but another choice of orbitals often changes a share by 10 to 60% of itself, and typically moves a centre by 0.1 eV, or by 0.3 for an early metal's d and 0.7 for a metal's p."}, "notes": ["Our DFT code projects the states on free atoms' orbitals, made orthogonal by Löwdin's method, and our own script averages over energy, so counts and shares are approximate.", "A shell's centre is the mean energy of the middle 80% of its filled states, over all its element's atoms, and its marks are the means around their 10% and 90% points. Its count includes its share of the bonds, so a formally empty shell has one too.", "Energies are from the Fermi level, and states are counted down to −12 eV, or −17 for Zr 4d and P 3p. A shell may have gaps between its marks, so its centre is a mean and needn't be a level. Weight in a distant band can pull a mark far out, and the centre too.", "Densities of states are of both spins, and are converged to about 5%, except beside narrow peaks and in dips. Those at the Fermi level are averaged over about 0.1 eV, so beside a steep edge they take in its tail.", "The rest of the states lies in shells that aren't named, such as most elements' outer s, or in no orbital, as between the atoms. Most metals' empty p shells aren't projected on, so their neighbours' counts and shares take in part of that weight.", "The remaining notes are on the crystal's structure and ground state.", "r²SCAN puts the magnetic metals Cr, Fe and Co too low in energy beside many of their compounds, so one that has been made can seem unstable, most of all where that element is among its competing phases."], "structure": {"cell": {"a": 7.36, "c": 3.557}, "sites": [["Zr", "3f", 0.4179, 0, 0], ["Zr", "3g", 0.7504, 0, 0.5], ["Co", "1a", 0, 0, 0], ["P", "2d", "1/3", "2/3", 0.5]], "relaxed_in": "r²SCAN", "starting_structure": "a calculated one from the Alexandria database"}, "values": {"filled_shells": {"Zr 4d": {"electrons_per_atom": 3.1, "centre_eV": -1.82, "lower_mark_eV": -4.7, "upper_mark_eV": -0.3}, "Co 3d": {"electrons_per_atom": 7.8, "centre_eV": -2.04, "lower_mark_eV": -2.7, "upper_mark_eV": -0.7}, "P 3p": {"electrons_per_atom": 3.8, "centre_eV": -3.84, "lower_mark_eV": -5.1, "upper_mark_eV": -1.8}}, "states_at_the_fermi_level_per_eV_per_atom": 0.9, "mean_states_per_eV_per_atom_in_ranges_from_the_fermi_level": {"−1.5 to 0 eV": 0.97, "−0.3 to 0 eV": 1.06, "0 to 0.3 eV": 0.66, "0 to 1.5 eV": 0.62}, "shares_at_the_fermi_level_percent": {"Zr 4d": 75, "Co 3d": 10, "P 3p": 2, "the rest": 13}, "states_at_the_fermi_level_per_eV_per_atom_of_its_element": {"Zr 4d": 1.02, "Co 3d": 0.78, "P 3p": 0.09}}, "ground_state": {"method": "r²SCAN", "program": "our DFT code", "energy_above_hull_meV_per_atom": 49, "magnetic_order": "none"}, "notes_on_the_results": {"notes": ["Within 1.5 eV of the Fermi level the density of states, per eV and atom and averaged over about 0.1 eV, is highest (1.37) at −0.80 eV. It stays above half of that from −1.43 to +0.13 eV. Within 1.5 eV of the Fermi level it is lowest (0.43) at +0.65 eV."]}, "run_times": {"this_property": ["Our DFT code, r²SCAN single point with density of states (9 atoms, 360 k-points, 2,178-point k-mesh for the density of states): 23 s on 16 vCPUs (AMD EPYC)."]}}